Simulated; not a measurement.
{"film": "amorphous In–Ga oxide (In:Ga = 1:1)", "defect": "an oxygen vacancy", "series": "Oxygen vacancies in amorphous In–Ga oxide (In:Ga = 1:1), from site to site", "method": "Plane-wave PAW DFT in our DFT code, at the one k-point (¼, ¼, ¼) and at the film's own fixed lattice. r²SCAN found the structures, with the middle of a smooth cutoff at 330 eV in the searches and then at 540 eV. HSE06, DD-PBE0 and HISS are single points at those structures, at 510 eV. DD-PBE0 has 1/ε∞ = 0.275 of exact exchange, by the film's calculated ε∞, and HISS is a double range-separated hybrid. An even number of electrons was relaxed without spin, and then tested for a lower magnetic state in r²SCAN, but in the hybrids only at saddles with a narrow gap. \"HSE06, relaxed\" is no single point, but has each structure converged again in HSE06. At each charge DFT relaxed starting structures about the site, and for a full shell that stayed there a learned potential proposed more. The lowest form at the site was taken, which needn't be the lowest in the cell. Where hops were searched, it then settled, step by step, into any lower minimum that it reaches with its electrons kept, either over less than 0.2 eV or, if that minimum is no hop away, by a way no higher than its lowest hop. Values are for the settled form unless they say otherwise. A vacancy lies at that O site of the perfect film which is left over when all O are matched to those by the least movement, so it can move while trapped electrons stay on some of the same metals. An ionised one often settles at another site, and its main level then includes that move. Annealing, which wasn't done, would let an ionised one find lower sites and the glass close up further about it, and so raise its levels. A formation energy has the Fermi level at the conduction edge, counts O from ½O₂ and H from ½H₂ at rest, and has Kumagai and Oba's correction for a charge's images. A level (q/q′) is the Fermi level at which those charges tie. Levels are counted from the same method's conduction edge in the perfect cell, with its atoms at rest, so a negative one is in the gap and a positive one in the band. That edge is at Γ, from a 2×2×2 mesh. Electrons that spread over more than a quarter of the atoms are the band's, and give no value. Atoms' shares and charges, lengths and harmonic wavenumbers are r²SCAN's. A free energy adds the ideal gas and three modes for each atom that comes or goes, and no other change in the film's vibrations or edges. To see whether the glass itself had relaxed, each full shell's form was undone, with any missing O put back in the best of up to 25 holes. A form one hop away wasn't, and may include such a gain. It's the end of one of the lowest few hops, and others may end lower. In, Ga and Zn count as bonded to O within 2.65, 2.35 and 2.5 Å, and to H within 2.45, 2.2 and 2.25. A bond to O is broken or made if it passes that by 0.15 Å on both sides. Coordinates are in Å from the O, the vacant site, the H or the middle of two H.", "film's_making": "The film is modelled by 8 cubic, periodic and stoichiometric cells of 180 atoms, with no surface and no hydrogen of their own. A learned potential cooled each from a melt, at 10 K/ps from 1,900 to 700 K, at no pressure. r²SCAN relaxed the cells to zero pressure, though a cube keeps a shear stress of about 1 GPa, and aged them: it put a vacancy (neutral, and +2) or a proton at each O, or a hydride beside each metal atom, relaxed, undid that and relaxed again, and kept any form that was over 0.04 eV lower with no O–O or metal–metal bond. A wider search can still find lower ones. A sputtered or ALD film isn't made so, and its structure may differ.", "known_errors": "At 34 sites r²SCAN's search was repeated with twice the effort and another seed. Of their 60 forms, 49 kept their energy within 0.05 eV. Seven came out lower, by up to 0.4 eV (about 30% of r²SCAN's gap), and four higher, by up to 0.75. Forms in five compositions were relaxed again in cells eight times as large, in r²SCAN at the lower cutoff and with no new search. Some bare vacancies then gave their electrons to the band, and fell by 0.4 to 1.5 eV (30% of r²SCAN's gap or more), so the small cell can hold forms that a film wouldn't. They were all three neutral ones whose filled level lay within 0.3 eV of the conduction edge, three of 13 from there to 0.7, and seven of nine at +1 within 0.6, but none of 13 deeper forms. With electrons kept at the defect, 39 levels moved by 0.05 eV (root mean square; 4% of that gap), and 81 formation energies by 0.06, but 20 others, in which more than five atoms move over 0.5 Å, by 0.18 (15%). At the same structures, 16 r²SCAN levels differed in VASP by 0.04 eV, and 40 formation energies by 0.07 (root mean squares; 3 and 5% of the gap). From each method's conduction edge, 29 levels lay on average 0.57 eV higher in r²SCAN than in the RPA with G₀W₀'s edge, and 0.40 higher in HSE06 (19 and 14% of G₀W₀'s gap). DD-PBE0's and HISS's differed from the RPA's by 2 and 5% of it (root mean squares), though their gaps are 17% wider. Where the ionised vacancy barely stays at its site, how far it settles depends on the search. ", "lab_check": "We found no measured thermodynamic level or formation energy of this defect in an amorphous film, so those and their trends with composition are unchecked. In crystalline ZnO, each method makes the vacancy deep, with no stable +1 charge, as is observed. Its filled level's depth there was 32% (1.0 eV) less than its absorption peak's energy in HSE06, which misses our bar of 0.8 eV, and 9 to 11% less in DD-PBE0 and HISS. With no bar set, 53 neutral vacancies' filled levels in amorphous InGaZnO₄ were compared with the mean optical depths of states in two sorts of transistor, which were put down to vacancies only by comparison with DFT. On average HSE06's were 17 and 31% too shallow, DD-PBE0's 36 and 13% too deep, and HISS's within 15%. HSE06's gap of amorphous InGaZnO₄ is 21% under measured ones, and DD-PBE0's and HISS's are 8 to 9% over.", "cell": {"atoms": "In36 Ga36 O108", "side_Å": 13.31, "film's_density_g/cm³": 6.02}, "site": "cell 4, site 163 (In3), an O that was chosen at random, apart from its cell's others", "that_O_in_the_perfect_film": {"its_metals_(and_how_many_O_each_has)": "In at 2.05 Å (5 O), In at 2.06 Å (5 O), In at 2.09 Å (5 O)", "Bader_charge_e": -1.26, "electron's_potential_energy_over_the_mean_at_O_eV": 0.25, "atoms_within_3.5_Å_xyz": "O 0.00 0.00 0.00; In -1.06 -1.75 0.00; In -0.34 1.48 -1.40; In -0.20 1.03 1.81; O -1.51 2.23 0.37; O 2.01 0.62 1.88; O 0.34 -2.43 -1.41; O 1.24 0.43 -2.55; O -2.87 -0.92 0.60; Ga 1.38 -1.37 -2.49; O -1.32 -0.38 2.91; O -2.35 0.98 -2.02; O -0.52 -2.92 1.60"}, "cell's_gap_eV": {"r²SCAN": 1.42, "HSE06": 2.5, "DD-PBE0": 3.45, "HISS": 3.5, "HSE06, relaxed": 2.54}, "calculated_static_permittivity_in_the_correction": 12.9, "charges": [{"charge": "+2", "starting_structures": "26, of which 4 went to another place or bonding", "has_settled_at_another_O_site": {"its_metals_(and_how_many_O_each_has)": "In at 2.00 Å (6 O), In at 2.09 Å (5 O), In at 2.13 Å (6 O)", "Bader_charge_e": -1.27, "electron's_potential_energy_over_the_mean_at_O_eV": 0.57}, "from_the_chosen_site_Å": 5.13, "film's_change": {"furthest_move": "O by 2.98 Å", "move_over_0.5_Å": "9 O and 4 Ga", "bonds_broken": "5 In–O and 3 Ga–O", "bonds_made": "3 In–O and 4 Ga–O"}, "atoms_within_3.5_Å_xyz": "O -0.84 -1.43 -0.25; In 1.02 -1.47 0.70; In -2.32 0.13 0.07; In 1.06 0.38 -2.16; O 0.56 1.06 2.21; O -0.92 1.26 -2.01; O -1.52 2.12 0.55; O 1.62 1.96 -0.91; O 2.08 -1.31 -1.26; O 2.79 -0.22 1.19; In 2.27 1.87 1.12; Ga -0.93 2.09 2.30; In -0.17 3.16 -0.96; O 0.60 -1.66 2.81; Ga -1.85 -2.41 -1.65; O -2.77 -0.69 2.01", "formation_energy_eV": {"r²SCAN": 3.07, "HSE06": 3.18, "DD-PBE0": 4.02, "HISS": 4.28, "HSE06, relaxed": 3.24}, "of_which_the_images'_correction_in_r²SCAN_eV": 0.31, "a_lower_form_one_hop_away": {"hop": "the vacancy moves", "barrier_in_r²SCAN_eV": 0.64, "formation_energy_eV": {"r²SCAN": 2.85, "HSE06": 3.19, "DD-PBE0": 4.07, "HISS": 4.46, "HSE06, relaxed": 3.26}}, "formation_energy_at_the_chosen_site,_before_it_settles_eV": {"r²SCAN": 3.87, "HSE06": 4.25, "DD-PBE0": 5.15, "HISS": 5.63, "HSE06, relaxed": 4.3}}, {"charge": "+1", "starting_structures": "3, of which 1 gave electrons to the conduction band", "trapped_electrons": {"of_the_highest_filled_level": "In with 4 O has 21% (and gains 0.34 e), In with 4 O has 14% (and gains 0.23 e)", "closest_of_those_metals": "In–In at 3.49 Å, against 3.60 in the perfect film"}, "film's_change": {"furthest_move": "O by 0.51 Å", "move_over_0.5_Å": "1 O", "bonds_made": "1 In–O"}, "trapped_electrons'_Kohn–Sham_level_eV": {"r²SCAN": -0.75, "HSE06": -1.24, "DD-PBE0": -2.07, "HISS": -1.74, "HSE06, relaxed": -1.27}, "formation_energy_eV": {"r²SCAN": 3.7, "HSE06": 3.8, "DD-PBE0": 4.28, "HISS": 4.7, "HSE06, relaxed": 3.83}, "of_which_the_images'_correction_in_r²SCAN_eV": 0.12}, {"charge": "0", "starting_structures": "31", "trapped_electrons": {"of_the_highest_filled_level": "In with 4 O has 18% (and gains 0.56 e), In with 4 O has 11% (and gains 0.32 e), In with 4 O has 9% (and gains 0.31 e)", "closest_of_those_metals": "In–In at 3.03 Å, against 3.43 in the perfect film"}, "film's_change": {"furthest_move": "O by 0.36 Å"}, "atoms_within_3.5_Å_xyz": "In -0.92 -1.49 0.08; In -0.23 0.97 1.70; In -0.40 1.36 -1.39; O 1.93 0.56 1.53; O -1.49 2.18 0.35; O 0.36 -2.35 -1.37; O 1.26 0.42 -2.48; O -2.88 -0.90 0.65; Ga 1.41 -1.39 -2.53; O -1.33 -0.36 2.94; O -2.40 0.95 -2.02; O -0.48 -2.85 1.57", "trapped_electrons'_Kohn–Sham_level_eV": {"r²SCAN": -0.91, "HSE06": -1.48, "DD-PBE0": -2.31, "HISS": -1.98, "HSE06, relaxed": -1.56}, "formation_energy_eV": {"r²SCAN": 3.22, "HSE06": 3.03, "DD-PBE0": 3.09, "HISS": 3.51, "HSE06, relaxed": 3.02}}], "level_(+2/0)_from_the_conduction_edge_eV": {"r²SCAN": 0.08, "HSE06": -0.08, "DD-PBE0": -0.46, "HISS": -0.39, "HSE06, relaxed": -0.11}, "that_level_with_the_lower_forms_one_hop_away_eV": {"r²SCAN": 0.19, "HSE06": -0.08, "DD-PBE0": -0.49, "HISS": -0.48, "HSE06, relaxed": -0.12}, "stable_charge_at_the_conduction_edge,_before_any_hop": {"r²SCAN": "+2", "HSE06": "0", "DD-PBE0": "0", "HISS": "0", "HSE06, relaxed": "0"}, "those_methods_agree_on_it": false, "levels_with_every_charge_at_the_chosen_site_eV": {"(+2/0)": {"r²SCAN": -0.32, "HSE06": -0.61, "DD-PBE0": -1.03, "HISS": -1.06, "HSE06, relaxed": -0.64}, "(+2/+1)": {"r²SCAN": -0.17, "HSE06": -0.45, "DD-PBE0": -0.87, "HISS": -0.93, "HSE06, relaxed": -0.47}, "(+1/0)": {"r²SCAN": -0.47, "HSE06": -0.78, "DD-PBE0": -1.19, "HISS": -1.2, "HSE06, relaxed": -0.81}}, "correlation_energy_U_there,_the_second_electron's_level_less_the_first's_eV": {"r²SCAN": -0.3, "HSE06": -0.33, "DD-PBE0": -0.32, "HISS": -0.26, "HSE06, relaxed": -0.34}, "repeats": [{"method": "Exact exchange with RPA correlation in our DFT code, on r²SCAN's orbitals, with a screening cutoff of 200 eV and at the same k-point and structures. The program warns of so coarse a mesh, but in one InGaZnO₄ cell a 2×2×2 one moved a level and two barriers by under 0.01 eV (about 1% of a barrier). The gap and the edge are G₀W₀'s, on r²SCAN, with a 2×2×2 mesh and a screening cutoff of 100 eV, and the images' correction is r²SCAN's.", "cell's_gap_eV": 2.82, "level_(+2/0)_from_the_conduction_edge_eV": -0.43}], "note_on_the_runs": "A run of rough relaxations has up to four, with the time of all and the steps of the longest.", "run_times": ["rough r²SCAN relaxations of a search, in our DFT code, 28 runs (179 to 180 atoms): 59 to 710 s each on 8 vCPUs (AMD EPYC).", "relaxations with a learned potential, and not DFT, 2 runs (179 atoms): 7 to 8 s each on one shared H100.", "r²SCAN relaxation and single point, in our DFT code, 4 runs (179 atoms): 261 to 481 s each on 8 vCPUs (AMD EPYC).", "single points in HSE06, DD-PBE0, HISS, with the search for lower states, in our DFT code, 5 runs (179 to 180 atoms): 39 to 154 s each on one H200.", "HSE06 relaxation and single point, in our DFT code, 5 runs (179 to 180 atoms): 20 to 61 s each on one H200.", "the molecule O₂ in each method, in our DFT code (2 atoms): 256 s on 8 vCPUs (AMD EPYC).", "r²SCAN force constants by finite differences, in our DFT code (180 atoms): 368 s on 8 vCPUs (AMD EPYC).", "single point with r²SCAN, then GW, in our DFT code (180 atoms): 40 s on one H200.", "single point with r²SCAN, then the RPA, in our DFT code, 2 runs (179 atoms): 102 to 103 s each on one H200.", "rough r²SCAN relaxations of a search, in our DFT code (180 atoms): 12 s on one H200.", "r²SCAN relaxation and single point, in our DFT code (180 atoms): 20 s on one H200.", "single points in r²SCAN, HSE06, DD-PBE0, HISS, with the search for lower states, in our DFT code (180 atoms): 140 s on one H200.", "single points in HSE06, with the search for lower states, in our DFT code (180 atoms): 45 s on one H200."]}